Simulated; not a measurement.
{"material": "amorphous In₇₃Sn₂₇ oxide", "nominal_atomic_percent": {"In": 27.7, "O": 62.05, "Sn": 10.25}, "how_its_cells_were_made": "The learned potential PET-MAD-S 1.6 cooled 6 melts of about 101 atoms (starting temperature 3600 to 3900 K) at 78 to 260 K/ps, with its pressure corrected to DFT's, to 45% of their starting temperature, and then to 300 K in a few ps. VASP, in r²SCAN+rVV10 without spin, then relaxed each glass's atoms and volume at 0 K. Springs kept the hot anions from pairing. So fast a quench leaves more disorder than a real glass has, and the composition may really crystallise or unmix.", "cell": "Number 5 of 6. One cell's values scatter about the glass's.", "atoms_in_the_cell": {"In": 28, "O": 64, "Sn": 11}, "structure": {"method": "A learned potential's quench, last relaxed in r²SCAN+rVV10 by our DFT code.", "cubic_cell_side_angstrom": 11.096, "positions_angstrom": {"In": [[5.75, 6.42, 6.04], [9.16, 7.4, 7.52], [2.74, 0.88, 7.17], [0.9, 6.2, 9.93], [8.21, 4.14, 6.41], [0.94, 10.94, 0.57], [3.24, 5.18, 1.57], [9.61, 4.93, 1.29], [10.43, 0.23, 6.36], [8.35, 6.95, 4.06], [10.06, 10.47, 3.1], [4.28, 1.62, 1.51], [0.1, 5.23, 4.55], [8.77, 2.18, 3.65], [7.56, 9.77, 5.61], [5.44, 1.06, 4.95], [9.72, 8.59, 10.79], [4.62, 11.05, 9.91], [10.25, 0.79, 9.36], [4.39, 9.17, 3.71], [3.41, 8.9, 0.77], [7.38, 1.91, 0.74], [7.23, 4.63, 9.51], [1.68, 3.23, 10.34], [2.2, 0.23, 3.89], [3.91, 8.86, 6.81], [3.2, 3.94, 4.77], [0.64, 7.41, 2.17]], "O": [[9.97, 10.66, 10.9], [2.53, 7.31, 9.18], [4.86, 7.2, 7.84], [2.02, 2.33, 4.08], [7.83, 8.62, 0.75], [4.76, 8.95, 10.2], [4.54, 4.77, 6.26], [3.26, 0.13, 0.38], [6.73, 3.18, 7.48], [10.9, 7.76, 8.92], [0.3, 4.35, 8.99], [2.68, 2.96, 1.19], [6.94, 6.18, 2.58], [0.58, 0.85, 2.36], [0.87, 1.65, 6.65], [4.44, 7.72, 5.09], [6.37, 6.94, 9.84], [5.0, 1.57, 8.62], [7.49, 7.63, 5.87], [2.64, 5.08, 10.51], [7.73, 2.5, 9.9], [10.86, 9.21, 1.71], [1.77, 8.46, 6.83], [2.46, 7.12, 1.32], [7.97, 5.5, 0.14], [0.93, 1.36, 10.19], [0.07, 3.65, 0.76], [9.96, 6.16, 2.98], [5.95, 9.45, 7.16], [3.16, 10.31, 8.37], [5.12, 4.56, 9.22], [5.71, 3.13, 1.33], [8.4, 9.05, 3.51], [8.15, 5.58, 7.9], [1.13, 7.26, 4.16], [2.61, 2.95, 8.24], [6.76, 2.57, 4.16], [4.05, 2.22, 6.07], [2.67, 9.61, 2.68], [6.0, 0.3, 0.93], [3.48, 10.62, 5.56], [8.41, 8.6, 9.01], [8.19, 3.47, 2.05], [10.66, 6.69, 0.37], [6.94, 0.61, 6.32], [7.27, 5.14, 4.84], [10.43, 3.41, 3.52], [9.11, 1.28, 7.78], [4.48, 4.65, 3.28], [10.17, 3.85, 6.15], [6.72, 10.8, 9.44], [4.8, 6.15, 0.52], [0.31, 10.58, 8.13], [0.5, 10.26, 4.71], [9.65, 9.29, 6.31], [5.44, 8.63, 1.88], [8.4, 0.52, 2.12], [10.17, 6.74, 5.77], [1.65, 4.75, 5.93], [9.23, 0.5, 4.71], [1.67, 4.8, 3.02], [4.18, 0.82, 3.34], [1.55, 9.23, 10.72], [6.18, 10.3, 4.01]], "Sn": [[7.09, 1.28, 8.22], [1.45, 9.06, 8.74], [6.43, 8.77, 8.96], [6.42, 4.21, 2.99], [4.26, 6.36, 9.63], [0.98, 2.93, 2.45], [0.77, 3.57, 7.23], [4.61, 3.37, 7.69], [0.3, 8.39, 5.51], [6.61, 6.99, 0.79], [7.03, 10.01, 2.09]]}}, "density": {"method": "The volume that VASP's r²SCAN+rVV10 gave after the learned potential's quench.", "known_error": "It was 4% from the measured density (root mean square) in 45 oxide glasses and dense films.", "g_per_cm3": 6.74}, "thermal_conductivity": {"method": "Calculated by the harmonic theory of Allen and Feldman, in r²SCAN+rVV10 without spin, by our plane-wave PAW DFT code. That relaxed the cell's atoms again at its volume, to 0.003 eV/Å, and found its force constants by perturbation theory, at 500 eV and Γ. They were interpolated to 4×4×4 wavevectors, with the long-ranged forces of the Born charges. A mode's diffusivity sums its couplings to the others by the heat flux, and we gave that sum's delta function a Gaussian's standard deviation of 0.97 meV, which is four spacings of the lower half of the modes. The modes have Bose–Einstein statistics, and the structure is frozen at every temperature. Anharmonicity, the long free paths of sound waves, any electrons' heat and a film's interfaces are left out.", "known_error": "It usually reads low, and it failed its check on films. For about 55 bulk oxide glasses at room temperature, it gave a median 0.8 of the measured value, and 0.65 to 1.1 for eight in ten. About a quarter of those were measured as diffusivities, which we multiplied by our own heat capacities. For 19 oxide and nitride films the median was 0.8 too, but that range was 0.5 to 1.6, and it predicted the changes between one laboratory's films no better than assuming none. In–Zn and In–Ga–Zn oxides read 0.45 to 0.75, and no oxide of Hf or Zr could be checked. Other temperatures are nearly unchecked, and the cold values can be much lower still, as Si₃N₄'s was at 100 K.", "at_300_k_w_per_m_k": 0.781, "along_x_y_and_z_at_300_k_w_per_m_k": [0.767, 0.782, 0.795], "by_temperature_w_per_m_k": {"100 K": 0.444, "150 K": 0.579, "200 K": 0.672, "250 K": 0.737, "300 K": 0.781, "400 K": 0.835, "500 K": 0.865, "600 K": 0.882}}, "dielectric_response": {"method": "Perturbation theory in r²SCAN+rVV10 by our DFT code, on a shifted 2×2×2 mesh, with the ions' part from the harmonic modes at Γ. One soft mode can dominate that part in a cell.", "known_error": "These weren't themselves checked against measurements. In 356 oxide cells both constants were a median 2% above those of a method in VASP, whose static constant erred by about 25% against measured oxides. That one was 1.6 to 1.8 times too high for five of nine films with much La or Zr, and only 0.4 to 0.6 of the four highest measured constants, those of Nb₂O₅, SrTa₂O₆, LaLuO₃ and a bismuth borate.", "electronic_dielectric_constant": 4.42, "static_dielectric_constant": 16.7, "mean_born_charges_e": {"In": 3.29, "O": -2.13, "Sn": 4.02}}, "notes_on_the_results": {"remarks": ["1 of the 6 melts showed Bragg peaks at first, and ended amorphous only when cooled again, faster."]}, "run_times": ["r²SCAN+rVV10 relaxation, perturbation theory with a field and Allen–Feldman sums in our DFT code (103 atoms): 758 s on 16 vCPUs (AMD EPYC)."]}